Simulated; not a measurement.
{"layers_of": "Cp", "formula": "C5H5", "series": "Only the coverage changes.", "abbreviations": {"Cp": "cyclopentadienyl, C5H5"}, "face": "W(110)", "about": "Part of a network of reactions for the thermal atomic layer deposition of W on itself. The slab was cut from the crystal at rev-vdW-DF2's lattice (a = 3.172 Å), and is 6.7 Å thick, with its lowest 50% of atoms held. In rev-vdW-DF2's tests of this slab with Cl, CO and an adatom, a finer k-mesh than the energies' moved an energy of adsorption by up to 0.04 eV (2.1%), a wider cell (where the site was the same) by 0.010 eV (0.5%), and more held layers by 0.02 eV (0.8%), where the percentages are of those energies' mean size.", "method": "Plane-wave PAW DFT in our DFT code. rev-vdW-DF2 made the structures and vibrations, from starts that learned potentials proposed, and r²SCAN+rVV10, optB88-vdW and RPBE are single points on those structures. optB88-vdW is close kin to rev-vdW-DF2, so their agreement shows little. RPBE has no dispersion, so it binds large fragments too weakly, to the slab and to each other. A star marks what is adsorbed. Energies are electronic, with no zero-point energy unless they say so. PET-MAD ran with D3 dispersion. The slab is W100, with its lowest 50 atoms held, in a cell of 1.78 nm² by 25 Å, with a dipole correction. Its k-mesh is 2×2 shifted for structures and 3×3 shifted for energies, which are extrapolated from a Gaussian smearing of 0.2 eV. Each energy had a search for lower electronic states. rev-vdW-DF2's also tested for a magnet, and the other methods have spin only where it found one. Each layer is the lowest that was found with every copy whole and touching the slab, and with no atom of the slab over about 1.8 Å from its site. It has to repeat with the cell, so an order that doesn't fit is missed. Copies may not come within bonding distance, of about 1.25 single bonds, except by metal, Si or B atoms, or as bare P. Nothing here tests a layer against breaking up, or against a compound of the film. The cell holds only a few copies, and some counts can't pack evenly in it. So where the binding jumps, and by how much, depends on the cell as well as on the ligand. ", "known_errors": ["Against 9 binding energies of H, O and small molecules on Ru, Rh and Ir, derived from measurements, the mean absolute error was 0.33 eV (29% of the mean size) in rev-vdW-DF2, 0.49 (43%) in r²SCAN+rVV10, 0.33 (29%) in optB88-vdW and 0.29 (25%) in RPBE. In rev-vdW-DF2, all of them were too strong. RPBE's error is mostly that of NH₃ and two alkanes, which it binds too weakly or not at all. In rev-vdW-DF2, 7 differences between them of over 0.2 eV (0.61 on average) were 25% off, and 100% had the right sign. So rev-vdW-DF2 missed our pass mark (0.2 eV and 25%, with differences under 50% off and 85% right in sign). Trends between faces are barely tested. No measured case had a halogen, a precursor or a large ligand, or was on Mo or a compound.", "Against the 7 densest layers seen in vacuum on Ru and Rh, the mean absolute error was 0.10 of a layer (17% of the mean size) in rev-vdW-DF2, 0.14 (23%) in r²SCAN+rVV10, 0.10 (17%) in optB88-vdW and 0.08 (14%) in RPBE. Ours end where one more molecule binds by under 30 kT, partly at assumed temperatures, and Cl's and Br's were 56% and 31% too dense in rev-vdW-DF2, though slow sticking may limit the measured ones. Against 2 measured falls of binding with coverage on Ru, the mean absolute error was 0.18 eV (41% of the mean size) in rev-vdW-DF2, 0.15 (34%) in r²SCAN+rVV10, 0.18 (40%) in optB88-vdW and 0.07 (16%) in RPBE. So rev-vdW-DF2 met our pass mark (20% in the layers, and 0.2 eV and 50% in the falls). No measured case was of a large ligand, or on Mo or a compound.", "For 42 random fragments and faces, a search twice as long from another seed differed by 0.010 eV a copy on average over 216 counts (4% of their mean change with coverage), and 0.24 at worst, where no atom of the slab had moved by over 0.8 Å. Where one had, it was 0.037 eV a copy on average over 69 counts (11% of their mean change with coverage), and 0.23 at worst.", "In 54 random cases with no spin in the narrower cells, VASP's r²SCAN+rVV10 gave the changes in a copy's mean energy with coverage within 0.011 eV of this program's on average (2.4% of their mean size), and 0.05 eV at worst."], "search": "At each count the learned potential PET-MAD began 80 to 112 relaxations, of ordered and random arrangements and of changes to the lowest. Another learned potential also ranked the lowest, with short anneals. DFT relaxed up to 4 of each count, and a lower one may exist.", "reaction": "5 CH4(g) → (Cp)* + 7.5 H2(g)", "how_to_read": "A further copy's energy is the mean for those added since the row before. Structures have z from the clean slab's highest atom, and leave out H. Distances between copies leave out H.", "clean_face_in_rev-vdW-DF2": {"sides_Å": [[13.73, 0.0], [-4.58, 12.95]], "repeats_of_its_smallest_cell": 25, "work_function_eV": 5.04, "highest_atoms_Å": "W 0.00 0.00 -2.16; W -0.92 2.59 -2.16; W -1.83 5.18 -2.16; W -2.75 7.77 -2.16; W -3.66 10.36 -2.16; W 2.75 0.00 -2.16; W 1.83 2.59 -2.16; W 0.92 5.18 -2.16; W 0.00 7.77 -2.16; W -0.92 10.36 -2.16; W 5.49 0.00 -2.16; W 4.58 2.59 -2.16; W 3.66 5.18 -2.16; W 2.75 7.77 -2.16; W 1.83 10.36 -2.16; W 8.24 0.00 -2.16; W 7.33 2.59 -2.16; W 6.41 5.18 -2.16; W 5.49 7.77 -2.16; W 4.58 10.36 -2.16; W 10.99 0.00 -2.16; W 10.07 2.59 -2.16; W 9.16 5.18 -2.16; W 8.24 7.77 -2.16; W 7.33 10.36 -2.16; W 0.92 1.30 0.00; W 0.00 3.88 0.00; W -0.92 6.47 0.00; W -1.83 9.06 0.00; W -2.75 11.65 0.00; W 3.66 1.29 0.00; W 2.75 3.89 0.00; W 1.83 6.47 0.00; W 0.92 9.06 0.00; W 0.00 11.65 0.00; W 6.41 1.29 0.00; W 5.49 3.88 0.00; W 4.58 6.47 0.00; W 3.66 9.06 0.00; W 2.75 11.65 0.00; W 9.16 1.29 0.00; W 8.24 3.88 0.00; W 7.32 6.47 0.00; W 6.41 9.06 0.00; W 5.49 11.65 0.00; W 11.90 1.29 0.00; W 10.99 3.88 0.00; W 10.07 6.47 0.00; W 9.16 9.06 0.00; W 8.24 11.65 0.00"}, "layers": [{"copies": 1, "per_nm²": 0.6, "each_further_copy_eV": {"rev-vdW-DF2": 3.5, "r²SCAN+rVV10": 3.96, "optB88-vdW": 3.66, "RPBE": 5.31, "range": "1.81 eV, 44% of their mean size (0.46 eV without RPBE)", "signs": "agree"}, "in_rev-vdW-DF2": {"copies_by_their_bonds": {"C to 1 W (×2); C to 2 W (×2); C to 3 W": 1}, "bonds_to_the_slab_Å": {"C–W": "2.16 to 2.64"}, "mean_bader_charge_e": -0.98, "work_function_eV": 4.59, "largest_move_of_a_slab_atom_Å": 0.11, "structure_Å": "C 2.89 5.71 1.97; C 2.86 4.25 2.24; C 4.27 3.85 2.18; C 5.12 5.06 2.18; C 4.25 6.24 2.23"}}, {"copies": 2, "per_nm²": 1.1, "each_further_copy_eV": {"rev-vdW-DF2": 3.56, "r²SCAN+rVV10": 4.03, "optB88-vdW": 3.74, "RPBE": 5.43, "range": "1.87 eV, 45% of their mean size (0.47 eV without RPBE)", "signs": "agree"}, "mean_of_all_copies_eV": {"rev-vdW-DF2": 3.53, "r²SCAN+rVV10": 4.0, "optB88-vdW": 3.7, "RPBE": 5.37}, "in_rev-vdW-DF2": {"copies_by_their_bonds": {"C to 1 W; C to 2 W (×4)": 2}, "bonds_to_the_slab_Å": {"C–W": "2.21 to 2.53"}, "to_the_nearest_other_copy_Å": "4.10", "mean_bader_charge_e": -1.07, "work_function_eV": 4.13, "largest_move_of_a_slab_atom_Å": 0.14, "structure_Å": "C 9.36 4.15 2.03; C 8.12 5.03 2.03; C 8.61 6.44 2.11; C 10.05 6.45 2.29; C 10.53 5.09 2.11; C -0.74 9.30 2.02; C -1.98 10.17 2.02; C -1.49 11.58 2.12; C -0.05 11.59 2.33; C 0.42 10.22 2.12"}}, {"copies": 3, "per_nm²": 1.7, "each_further_copy_eV": {"rev-vdW-DF2": 3.61, "r²SCAN+rVV10": 4.06, "optB88-vdW": 3.76, "RPBE": 5.49, "range": "1.88 eV, 44% of their mean size (0.45 eV without RPBE)", "signs": "agree"}, "mean_of_all_copies_eV": {"rev-vdW-DF2": 3.56, "r²SCAN+rVV10": 4.02, "optB88-vdW": 3.72, "RPBE": 5.41}, "in_rev-vdW-DF2": {"copies_by_their_bonds": {"C to 1 W; C to 2 W (×4)": 2, "C to 1 W (×2); C to 2 W (×3)": 1}, "bonds_to_the_slab_Å": {"C–W": "2.15 to 2.56"}, "to_the_nearest_other_copy_Å": "3.71 to 4.06", "mean_bader_charge_e": -1.12, "work_function_eV": 3.84, "largest_move_of_a_slab_atom_Å": 0.14, "structure_Å": "C 2.83 5.65 1.97; C 2.86 4.20 2.26; C 4.29 3.85 2.16; C 5.09 5.10 2.15; C 4.17 6.26 2.22; C 0.84 10.19 2.04; C 2.10 9.34 2.02; C 3.25 10.29 2.10; C 2.75 11.65 2.29; C 1.31 11.61 2.10; C 10.23 1.52 2.02; C 9.00 2.40 2.02; C 9.50 3.81 2.13; C 10.94 3.81 2.33; C 11.40 2.44 2.12"}}, {"copies": 4, "per_nm²": 2.2, "each_further_copy_eV": {"rev-vdW-DF2": 3.59, "r²SCAN+rVV10": 4.04, "optB88-vdW": 3.74, "RPBE": 5.6, "range": "2.01 eV, 47% of their mean size (0.45 eV without RPBE)", "signs": "agree"}, "mean_of_all_copies_eV": {"rev-vdW-DF2": 3.57, "r²SCAN+rVV10": 4.02, "optB88-vdW": 3.73, "RPBE": 5.46}, "in_rev-vdW-DF2": {"copies_by_their_bonds": {"C to 1 W; C to 2 W (×4)": 2, "C to 1 W (×2); C to 2 W (×2); C to 3 W": 2}, "bonds_to_the_slab_Å": {"C–W": "2.15 to 2.68"}, "to_the_nearest_other_copy_Å": "3.37 to 3.71", "mean_bader_charge_e": -1.16, "work_function_eV": 3.62, "largest_move_of_a_slab_atom_Å": 0.14, "structure_Å": "C 9.33 4.15 2.03; C 8.09 5.03 2.02; C 8.58 6.43 2.10; C 10.03 6.44 2.30; C 10.50 5.08 2.11; C 3.13 6.53 2.14; C 4.53 6.04 2.21; C 4.40 4.58 1.97; C 3.02 4.12 2.26; C 2.22 5.35 2.16; C -0.77 9.33 2.02; C -1.99 10.24 2.02; C -1.47 11.64 2.12; C -0.03 11.61 2.33; C 0.42 10.24 2.12; C 8.07 9.76 1.97; C 8.18 11.23 2.23; C 6.79 11.71 2.14; C 5.88 10.52 2.14; C 6.69 9.29 2.24"}}, {"copies": 5, "per_nm²": 2.8, "each_further_copy_eV": {"rev-vdW-DF2": 3.72, "r²SCAN+rVV10": 4.19, "optB88-vdW": 3.87, "RPBE": 5.94, "range": "2.22 eV, 50% of their mean size (0.47 eV without RPBE)", "signs": "agree"}, "mean_of_all_copies_eV": {"rev-vdW-DF2": 3.6, "r²SCAN+rVV10": 4.06, "optB88-vdW": 3.76, "RPBE": 5.55}, "in_rev-vdW-DF2": {"copies_by_their_bonds": {"C to 1 W (×2); C to 2 W (×3)": 2, "C to 1 W; C to 2 W (×4)": 2, "C to 1 W (×2); C to 2 W (×2); C to 3 W": 1}, "bonds_to_the_slab_Å": {"C–W": "2.15 to 2.67"}, "to_the_nearest_other_copy_Å": "3.13 to 3.66", "mean_bader_charge_e": -1.22, "work_function_eV": 3.55, "largest_move_of_a_slab_atom_Å": 0.25, "structure_Å": "C 11.14 3.39 2.08; C 10.46 2.05 2.04; C 8.96 2.37 2.05; C 8.76 3.83 2.27; C 10.09 4.44 2.03; C 4.64 7.03 2.20; C 6.03 6.51 2.12; C 6.96 7.67 2.14; C 6.19 8.92 2.25; C 4.80 8.50 1.97; C -3.35 13.29 2.08; C -4.79 13.79 2.05; C -5.64 12.55 2.04; C -4.70 11.37 2.05; C -3.32 11.83 2.31; C -0.17 8.75 2.02; C 1.08 7.89 2.02; C 0.60 6.48 2.10; C -0.84 6.45 2.28; C -1.32 7.81 2.10; C 0.16 13.56 1.96; C 0.06 12.10 2.21; C 1.46 11.64 2.13; C 2.35 12.81 2.14; C 1.53 14.04 2.22"}}, {"copies": 6, "per_nm²": 3.4, "each_further_copy_eV": {"rev-vdW-DF2": 4.54, "r²SCAN+rVV10": 5.04, "optB88-vdW": 4.76, "RPBE": 7.29, "range": "2.75 eV, 51% of their mean size (0.50 eV without RPBE)", "signs": "agree"}, "mean_of_all_copies_eV": {"rev-vdW-DF2": 3.75, "r²SCAN+rVV10": 4.22, "optB88-vdW": 3.92, "RPBE": 5.84}, "in_rev-vdW-DF2": {"copies_by_their_bonds": {"C to 1 W (×2); C to 2 W (×3)": 4, "C to 1 W; C to 2 W (×4)": 2}, "bonds_to_the_slab_Å": {"C–W": "2.14 to 2.61"}, "to_the_nearest_other_copy_Å": "3.05 to 3.09", "mean_bader_charge_e": -1.21, "work_function_eV": 3.5, "largest_move_of_a_slab_atom_Å": 0.23, "structure_Å": "C 3.17 12.01 2.19; C 4.52 12.59 1.96; C 4.52 14.04 2.21; C 3.11 14.42 2.10; C 2.28 13.19 2.10; C 8.74 6.46 2.13; C 8.17 5.08 2.04; C 9.37 4.16 1.99; C 10.57 5.02 2.07; C 10.18 6.40 2.27; C 5.75 7.09 2.04; C 6.40 8.44 2.09; C 5.35 9.45 2.12; C 4.04 8.84 2.29; C 4.25 7.40 2.04; C 13.53 1.02 2.00; C 14.73 0.10 2.04; C 14.16 -1.28 2.13; C 12.71 -1.22 2.27; C 12.32 0.16 2.07; C 0.33 10.74 2.05; C -1.17 11.04 2.04; C -1.82 9.68 2.09; C -0.76 8.68 2.11; C 0.55 9.30 2.29; C 0.07 4.09 2.21; C 1.48 3.71 2.10; C 2.30 4.94 2.10; C 1.41 6.12 2.19; C 0.06 5.54 1.96"}}, {"copies": 7, "per_nm²": 3.9, "each_further_copy_eV": {"rev-vdW-DF2": 5.87, "r²SCAN+rVV10": 6.62, "optB88-vdW": 5.91, "RPBE": 8.26, "range": "2.39 eV, 36% of their mean size (0.75 eV without RPBE)", "signs": "agree"}, "mean_of_all_copies_eV": {"rev-vdW-DF2": 4.06, "r²SCAN+rVV10": 4.57, "optB88-vdW": 4.21, "RPBE": 6.19}, "in_rev-vdW-DF2": {"copies_by_their_bonds": {"C to 1 W (×2); C to 2 W (×3)": 3, "C to 1 W; C to 2 W (×4)": 2, "C to 1 W (×2); C to 3 W; H to 1 W": 1, "C to 1 W (×3); C to 2 W (×2)": 1}, "bonds_to_the_slab_Å": {"C–W": "2.17 to 2.68", "H–W": "2.07"}, "to_the_nearest_other_copy_Å": "2.72 to 3.07", "mean_bader_charge_e": -1.16, "work_function_eV": 3.63, "largest_move_of_a_slab_atom_Å": 0.3, "structure_Å": "C 3.21 11.98 2.42; C 4.42 12.60 1.82; C 4.48 13.97 2.38; C 3.50 14.04 3.42; C 2.75 12.88 3.44; C 5.02 1.42 1.93; C 3.63 1.89 2.15; C 3.65 3.34 2.33; C 5.02 3.80 2.17; C 5.89 2.64 1.93; C 8.63 6.49 2.11; C 8.06 5.11 2.01; C 9.24 4.18 2.01; C 10.44 5.03 2.08; C 10.07 6.42 2.28; C 5.77 7.19 1.99; C 6.35 8.57 2.14; C 5.25 9.50 2.20; C 3.97 8.82 2.29; C 4.26 7.41 2.00; C 13.60 1.14 2.00; C 14.56 -0.06 2.01; C 13.65 -1.25 2.09; C 12.28 -0.79 2.17; C 12.22 0.69 2.26; C 0.34 10.93 2.05; C -1.10 11.37 2.01; C -1.92 10.12 2.03; C -0.95 8.97 2.09; C 0.42 9.48 2.28; C -0.38 4.40 2.10; C 1.06 4.07 2.01; C 1.82 5.35 2.00; C 0.80 6.45 2.04; C -0.53 5.87 2.24"}}, {"copies": 8, "per_nm²": 4.5, "each_further_copy_eV": {"rev-vdW-DF2": 7.49, "r²SCAN+rVV10": 8.05, "optB88-vdW": 7.46, "RPBE": 9.63, "range": "2.17 eV, 27% of their mean size (0.59 eV without RPBE)", "signs": "agree"}, "mean_of_all_copies_eV": {"rev-vdW-DF2": 4.49, "r²SCAN+rVV10": 5.0, "optB88-vdW": 4.61, "RPBE": 6.62}, "in_rev-vdW-DF2": {"copies_by_their_bonds": {"C to 1 W (×2); C to 2 W (×3)": 4, "C to 1 W (×2); H to 1 W": 2, "C to 1 W (×2); C to 2 W (×2); C to 3 W": 1, "C to 1 W; C to 2 W (×4)": 1}, "bonds_to_the_slab_Å": {"C–W": "2.14 to 2.67", "H–W": "2.12 to 2.13"}, "to_the_nearest_other_copy_Å": "2.84 to 2.95", "mean_bader_charge_e": -1.0, "work_function_eV": 3.84, "largest_move_of_a_slab_atom_Å": 0.24, "structure_Å": "C 9.26 6.54 2.40; C 7.84 6.81 2.55; C 7.44 6.30 3.82; C 8.56 5.71 4.43; C 9.66 5.84 3.57; C 5.37 9.84 1.96; C 4.02 9.24 2.16; C 3.10 10.38 2.05; C 3.90 11.61 2.10; C 5.31 11.28 2.22; C -0.27 9.10 2.05; C 0.86 8.15 2.03; C 0.26 6.79 2.01; C -1.22 6.95 2.12; C -1.53 8.39 2.24; C 7.75 3.65 2.07; C 6.65 2.66 1.96; C 7.34 1.32 2.02; C 8.79 1.52 2.25; C 9.00 2.95 2.14; C -1.91 1.99 2.14; C -0.56 1.41 2.14; C 0.42 2.53 2.16; C -0.30 3.79 2.22; C -1.68 3.44 1.93; C -0.23 12.07 2.21; C -0.22 13.51 2.00; C -1.60 14.02 2.01; C -2.52 12.87 2.04; C -1.64 11.65 2.03; C 9.10 9.80 2.48; C 8.62 11.16 2.39; C 7.98 11.46 3.63; C 8.04 10.32 4.44; C 8.74 9.30 3.75; C 2.72 4.92 2.05; C 3.98 4.08 2.00; C 5.11 5.04 2.08; C 4.62 6.38 2.25; C 3.18 6.32 2.13"}}], "denser_layers": "With 9 copies PET-MAD's relaxations left no such layer: two copies came within bonding distance (42 starts); a copy rose out of contact with the slab (22 starts). DFT didn't try that count. Beyond 7 in the cell further copies bind over 3.5 eV more weakly than a lone one in rev-vdW-DF2, so those rows are forced packings. A real layer may saturate well before that.", "whether_the_methods_agree_on_further_copies": {"margin_eV": 0.05, "on_each_member's_sign": {"agree": 8, "disagree": 0}, "on_each_pair's_order": {"agree": 25, "disagree": 0, "too_close_to_tell": 3}}, "run_times": ["a search for a fragment's layers with the learned potential PET-MAD (190 atoms): 3,350 s on 16 vCPUs (AMD EPYC).", "anneals by molecular dynamics, and relaxations with a learned potential, and not DFT, 8 runs (110 to 180 atoms): 87 to 181 s each on one shared H100.", "relaxations with a learned potential, and not DFT, 8 runs (110 to 180 atoms): 1 to 4 s each on one shared H100.", "rev-vdW-DF2 relaxation of a slab in our DFT code, 34 runs (100 to 180 atoms): 89 to 1,757 s each on 16 vCPUs (AMD EPYC, Intel Xeon).", "rev-vdW-DF2 single point on a slab in our DFT code, with a search for lower electronic states, 9 runs (100 to 170 atoms): 66 to 2,142 s each on 16 vCPUs (AMD EPYC, Intel Xeon).", "r²SCAN+rVV10 single point on a slab in our DFT code, with a search for lower electronic states, 9 runs (100 to 180 atoms): 295 to 775 s each on 16 vCPUs (AMD EPYC, Intel Xeon).", "optB88-vdW single point on a slab in our DFT code, with a search for lower electronic states, 9 runs (100 to 180 atoms): 114 to 206 s each on 16 vCPUs (AMD EPYC, Intel Xeon).", "RPBE single point on a slab in our DFT code, with a search for lower electronic states, 9 runs (100 to 180 atoms): 83 to 242 s each on 16 vCPUs (AMD EPYC, Intel Xeon).", "a run of our DFT code that needed more memory (180 atoms): 367 s on 16 vCPUs (AMD EPYC).", "rev-vdW-DF2 single point on a slab in our DFT code, with a search for lower electronic states (180 atoms): 461 s on 32 vCPUs (Intel Xeon)."]}